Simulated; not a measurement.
{"formula": "CsAgNiF5", "space_group": "Imma", "property": "refractive index and optical absorption", "method": {"name": "r²SCAN+U by independent particles, moved to HSE06's gap, without excitons, local fields, phonons or spin–orbit coupling", "program": "dft", "known_error": "We have no test on magnets, and in our tests on 54 other crystals with direct gaps over 1.2 eV, it missed the refractive index measured below the gap by 3% on average."}, "notes": ["The onsets share the error of HSE06's gap. In our tests on 44 magnetic insulators of 3d metals, HSE06 missed the measured gap, mostly an edge of absorption, by 0.7 eV on average, and was usually too wide.", "Coordinates of k are in the reciprocal axes of the conventional cell.", "The remaining notes are on the crystal's structure and ground state.", "r²SCAN+U can choose the wrong magnetic order, or give one to a crystal that really has none."], "caution": "Some of these results are doubtful; see the notes after them.", "structure": {"cell": {"a": 6.364, "b": 7.657, "c": 10.99}, "sites": [["Cs", "4e", 0, 0.25, 0.6133], ["Ag", "4c", 0.25, 0.25, 0.25], ["Ni", "4a", 0, 0, 0], ["F", "4e", 0, 0.25, 0.9389], ["F", "16j", 0.2261, 0.0597, 0.1177]], "relaxed_in": "r²SCAN+U (U = 2.4 eV on Ni)", "starting_structure": "a calculated one from the Open Quantum Materials Database"}, "values": {"refractive_index_at_long_wavelengths": 1.74, "electronic_permittivity": 3.03, "refractive_index_at_589_nm": 1.97, "refractive_index_at_589_nm_by_polarisation": {"along a": 1.78, "along b": 1.99, "along c": 2.11}, "birefringence_at_long_wavelengths": 0.201, "birefringence_at_589_nm": 0.335, "abbe_number": null, "onset_of_direct_absorption_at_1_per_μm_eV": 2.19, "onset_above_band_gap_eV": 0.18, "onset_of_direct_absorption_at_10_per_μm_eV": 2.56, "direct_absorption_at_589_nm_per_μm": 0.53, "efficiency_of_an_ideal_solar_cell_0.5_μm_thick_by_direct_absorption_percent": 17.9}, "ground_state": {"method": "r²SCAN+U", "program": "dft", "energy_above_hull_meV_per_atom": 34, "magnetic_order": "ferrimagnetic"}, "notes_on_the_results": {"notes": ["Every transition is moved up by 1.15 eV, which makes the least direct gap 2.05 eV, as in HSE06. The band gap in HSE06 is 2.01 eV, and without a phonon or the flip of a spin nothing is absorbed between the two.", "The transition across r²SCAN+U's least direct gap, at the zone-boundary point k = (0, 0, 1), is weak: its Kane energy 2|p|²/m is 0.10 eV, as a mean over polarisations (0.31 along a, 0.00 along b and 0.00 along c). The first transition at that point whose mean Kane energy is 1 eV or more lies 2.41 eV higher.", "Some polarisation reaches 1 per μm at 2.07 eV, and at 2.32 eV all of them do, a spread of 0.25 eV. By axis, it is first reached at 2.07 eV along a, 2.32 eV along b and 2.24 eV along c.", "Up to 9 eV, the mean ε₂, smoothed by 0.1 eV, has 6 peaks, of which the lowest in energy and the most prominent are 2.9 at 3.0 eV, 0.96 at 4.7 eV, 1.2 at 7.5 eV and 1.8 at 8.1 eV.", "Light of 589 nm lies above the direct gap, so the index there is the real part of a complex one, which we haven't tested and which can change fast with the wavelength. The mean index rises by 0.2070 from 656 to 486 nm, for an Abbe number of 4.7, which doesn't count, since the crystal absorbs at or near those wavelengths.", "Sunlight (AM1.5G) offers 14.3 mA/cm² above the band gap of 2.01 eV, of which a film 500 nm thick on a mirror, with no reflection at its front, absorbs 11.4. With only the radiative loss of a perfect absorber with that gap, a film's efficiency would be 17.9%. That is as uncertain as the absorption near the edge.", "The shift exceeds the gap that it corrects, so the strength of the absorption near the edge is uncertain. Where that absorption is strong, the index is uncertain too, even at long wavelengths. In a magnet one shift for all transitions is crude, and those within an ion's own shell, which colour many such crystals, are missing.", "The remaining notes are on the crystal's structure and ground state.", "The crystal has moments on Ag, which has no U, and in our tests on such compounds the gap in r²SCAN+U was typically a third of HSE06's."]}, "run_times": {"this_property": ["HSE06 single point with band energies (16 atoms, 36 k-points, bands at 3 k-points, spin-polarised): 57 s on 16 vCPUs (Intel Xeon).", "r²SCAN+U single point with independent-particle optics (16 atoms, 144 k-points, 72-point k-mesh for the optics, 147 bands, k·p interpolation between the k-points, spin-polarised): 63 s on 16 vCPUs (Intel Xeon).", "r²SCAN+U single point with independent-particle optics (16 atoms, 144 k-points, 1 k-point for the optics, 32 empty bands, spin-polarised): 30 s on 16 vCPUs (Intel Xeon).", "Together these used 40 vCPU-minutes."]}}